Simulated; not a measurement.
{"formula": "Cs2PtPo2", "space_group": "Immm", "property": "refractive index and optical absorption", "method": {"name": "r²SCAN+rVV10 by independent particles, moved to HSE06's gap, without excitons, local fields, phonons or spin–orbit coupling", "program": "dft", "known_error": "In our tests on 54 crystals with direct gaps over 1.2 eV, it missed the refractive index measured below the gap by 3% on average, while Abbe numbers were about a quarter too high, and absorption near the edge was often only half the measured."}, "notes": ["If p, d or f levels of Pt and Po form a band edge, spin–orbit coupling mixes them, which can brighten a weak or forbidden transition, though not one that parity forbids, and can shrink the spread between polarisations.", "The onsets share the error of HSE06's gap. In our tests on nine compounds of Pd, Pt or Ir without moments, none an oxide, fluoride or chloride, HSE06 missed the measured gap by 0.3 eV on average, either way.", "Coordinates of k are in the reciprocal axes of the conventional cell.", "The remaining notes are on the crystal's structure and ground state.", "Nearly all the compounds of Po from which the hull is built are copies of like elements' compounds, so a missing competing phase is likelier than usual.", "Without spin–orbit coupling, the gap in r²SCAN+rVV10 of a compound of Pb, Bi or Po can be far wider than the real one, as it is in PbTe and Bi₂Te₃.", "With spin–orbit coupling a gap in r²SCAN+rVV10 is usually too narrow, so it needn't be nearer the real one than the gap without."], "caution": "Some of these results are doubtful; see the notes after them.", "structure": {"cell": {"a": 4.123, "b": 8.446, "c": 11.445}, "sites": [["Cs", "4i", 0, 0, 0.294], ["Pt", "2b", 0, 0.5, 0.5], ["Po", "4g", 0, 0.2146, 0]], "relaxed_in": "r²SCAN+rVV10", "starting_structure": "a calculated one, made by putting other elements into a structure from the Materials Project or the Crystallography Open Database, with its cell estimated from like compounds, by learned potentials and a fit to DFT's volumes"}, "values": {"refractive_index_at_long_wavelengths": 2.7, "electronic_permittivity": 7.27, "refractive_index_at_589_nm": 3.35, "refractive_index_at_589_nm_by_polarisation": {"along a": 4.08, "along b": 3.32, "along c": 2.44}, "birefringence_at_long_wavelengths": 0.833, "birefringence_at_589_nm": 1.641, "abbe_number": null, "onset_of_direct_absorption_at_1_per_μm_eV": 2.02, "onset_above_band_gap_eV": 0.7, "onset_of_direct_absorption_at_10_per_μm_eV": 2.41, "direct_absorption_at_589_nm_per_μm": 1.7, "efficiency_of_an_ideal_solar_cell_0.5_μm_thick_by_direct_absorption_percent": 12.4}, "ground_state": {"method": "r²SCAN+rVV10", "program": "dft", "energy_above_hull_meV_per_atom": 0, "magnetic_order": "none"}, "notes_on_the_results": {"notes": ["Every transition is moved up by 0.55 eV, which makes the least direct gap 1.97 eV, as in HSE06. The band gap in HSE06 is 1.32 eV, and without phonons nothing is absorbed between the two.", "The transition across r²SCAN+rVV10's least direct gap, at a point near k = (0.24, 0.42, 0.04), is forbidden or nearly so: its Kane energy 2|p|²/m is under 0.01 eV. The first transition at that point whose mean Kane energy is 1 eV or more lies 0.41 eV higher.", "Some polarisation reaches 1 per μm at 1.99 eV, and at 2.15 eV all of them do, a spread of 0.16 eV. By axis, it is first reached at 2.15 eV along a, 1.99 eV along b and 2.10 eV along c.", "Up to 9 eV, the mean ε₂, smoothed by 0.1 eV, has peaks of 11 at 2.7 eV, 8.4 at 5.0 eV and 3.5 at 7.8 eV.", "Light of 589 nm lies above the direct gap, so the index there is the real part of a complex one, which we haven't tested and which can change fast with the wavelength. The mean index rises by 0.9340 from 656 to 486 nm, for an Abbe number of 2.5, which doesn't count, since the crystal absorbs at or near those wavelengths.", "Sunlight (AM1.5G) offers 35.5 mA/cm² above the band gap of 1.32 eV, of which a film 500 nm thick on a mirror, with no reflection at its front, absorbs 13.6 by direct transitions. With only the radiative loss of a perfect absorber with that gap, a film's efficiency would be 12.4%. With so indirect a gap a real film also absorbs with a phonon's help, as silicon does, and could be far more efficient.", "Spin–orbit coupling, which is left out, narrows the least direct gap by 0.47 eV, and may move the onsets by as much. The absorption at 589 nm could then be much stronger. A solar cell's efficiency could be far from this one."]}, "run_times": {"this_property": ["HSE06 single point with band energies (5 atoms, 135 k-points, bands at 8 k-points): 42 s on 16 vCPUs (Intel Xeon).", "r²SCAN+rVV10 single point with independent-particle optics, 2 runs (5 atoms, 189 k-points): 41 s (1 k-point for the optics, 15 empty bands) and 6.5 min (39 empty bands, k·p interpolation between the k-points) on 4 vCPUs (Intel Xeon).", "Together these used 40 vCPU-minutes."]}}